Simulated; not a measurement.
{"formula": "Ba3InSi", "space_group": "C2/m", "property": "Bader charges", "method": {"name": "r²SCAN, with Bader's analysis of the density", "program": "our DFT code", "known_error": "In our tests on over 100 crystals, our DFT code's and VASP's mean charges of an element differed by 0.01 e in the median, and by about 0.3 e at most, in perchlorates, where our DFT code's match a calculation with all the electrons."}, "notes": ["Sites are numbered by element in the order of the structure's list, and are given only where an element's atoms differ by 0.05 e or more.", "A Bader charge is not an oxidation state: in a salt it's usually smaller, and in an alloy it also counts how the atoms share the space.", "Our own script averages the atoms' charges, and gives any maximum of the density on a bond between two like atoms of a non-metal or metalloid to those atoms.", "Electrons between the atoms, as in an electride, count as an atom's unless the density has a maximum there."], "caution": "The crystal's structure or ground state is in some doubt; see the notes after the results.", "values": {"mean_charges_e": {"Ba": 0.96, "In": -1.6, "Si": -1.18}, "charges_of_unlike_sites_e": {"Ba1": 0.94, "Ba2": 1.08, "Ba3": 0.87}, "mean_basin_volumes_Å3": {"Ba": 37.3, "In": 56.3, "Si": 34.6}, "electrons_outside_the_atoms_per_formula_unit": 0.12}, "structure": {"cell": {"a": 19.426, "b": 4.231, "c": 10.059, "beta": 95.29}, "sites": [["Ba", "4i", 0.0501, 0, 0.1822], ["Ba", "4i", 0.2448, 0, 0.802], ["Ba", "4i", 0.3931, 0, 0.4345], ["In", "4i", 0.3949, 0, 0.0778], ["Si", "4i", 0.2214, 0, 0.4519]], "relaxed_in": "r²SCAN", "starting_structure": "a calculated one from the Alexandria database"}, "ground_state": {"method": "r²SCAN", "program": "our DFT code", "energy_above_hull_meV_per_atom": 102, "magnetic_order": "ferromagnetic", "kind_of_order_is_decided_in_this_method": false}, "notes_on_the_results": {"notes": ["The density has maxima away from the nuclei, whose 0.12 electrons per formula unit belong to no atom.", "The remaining notes are on the crystal's structure and ground state.", "DFT often gives a metal weak moments that the real one lacks, so this one's may not be real."]}, "run_times": {"this_property": ["Our DFT code, r²SCAN single point with Bader charges, 2 runs (10 atoms, 240 k-points, spin-polarised): 62 s to 2.0 min each on 16 vCPUs (AMD EPYC)."]}}